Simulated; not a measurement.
{"formula": "HfZr5Ti2", "space_group": "Immm", "property": "relaxed structure and formation energy", "method": {"name": "r²SCAN", "program": "dft", "known_error": "On alloys and other crystals with few anions or none in our tests, it missed measured formation enthalpies by 0.05 eV per atom and volumes by 1.5% on average. Its competing phases and elements may have used any of our builds. Put on one zero, their energies agreed within 0.13 meV per atom in nine of ten, but about one magnetic run in fifty ended in another state."}, "notes": ["A learned potential took the relaxation's first steps, and DFT finished it. No distortion of lower symmetry was looked for, except any that an order of spins or orbitals brings, so the crystal may be unstable against one.", "The values with spin–orbit coupling rest on a further run, with no atom moved. All the others leave it out.", "The hull is built from a list of measured and predicted phases of these elements, in the same method. Most of those were relaxed by a learned potential and then loosely by DFT, which in a few left the potential's cell as it was.", "In our tests the cohesive energies of 22 transition metals missed by 0.4 eV per atom on average, and a compound carries its elements' errors in proportion.", "The states at the Fermi level are averaged over about 0.1 eV.", "A label such as Zr1 counts that element's sites, in the structure's order.", "The formation energy is relative to hcp Hf, ω-Zr (lower in r²SCAN than its usual form) and ω-Ti (lower in r²SCAN than its usual form).", "Our list of phases has no other structure of this formula, so none was compared."], "values": {"formation_energy_eV_per_atom": 0.065, "energy_above_hull_meV_per_atom": 76, "cohesive_energy_eV_per_atom": 5.46, "band_gap_eV": 0.0, "states_at_fermi_level_per_eV_per_atom": 1.07, "unenhanced_sommerfeld_coefficient_mJ_per_K2_per_mol_of_atoms": 2.52, "density_g_per_cm3": 6.96, "volume_Å3_per_atom": 21.79, "magnetic_order": "none", "formation_energy_with_spin_orbit_eV_per_atom": 0.064, "band_gap_with_spin_orbit_eV": 0.0, "states_at_fermi_level_with_spin_orbit_per_eV_per_atom": 1.07, "dimensions_of_bonding": 3, "is_polar": false, "nearest_neighbours_Å": {"Zr–Ti": 2.84, "Hf–Hf": 3.11}, "neighbours": {"Hf": "2 Hf at 3.11 Å, 4 Ti at 3.21 Å and 8 Zr at 3.33 Å", "Zr1": "2 Ti at 2.98 Å and 10 Zr (2 at 3.11 and 8 at 3.17 Å) [cuboctahedron]", "Zr2": "3 Ti (1 at 2.84 and 2 at 3.16 Å), 7 Zr at 3.02 to 3.19 Å and 2 Hf at 3.33 Å [anticuboctahedron]", "Ti": "7 Zr (2 at 2.84, 1 at 2.98 and 4 at 3.16 Å), 2 Ti at 3.11 Å and 2 Hf at 3.21 Å"}, "lowest_mixture_of_other_formulas": [{"formula": "HfZr2", "space_group": "P6/mmm", "share_of_atoms": 0.375, "formation_energy_eV_per_atom": -0.03, "structure_is_from": "OQMD"}, {"formula": "Zr", "share_of_atoms": 0.375}, {"formula": "Ti", "share_of_atoms": 0.25}], "energy_above_that_mixture_meV_per_atom": 76}, "structure": {"cell": {"a": 3.106, "b": 9.695, "c": 11.578}, "sites": [["Hf", "2a", 0, 0, 0], ["Zr", "2d", 0.5, 0, 0.5], ["Zr", "8l", 0, 0.2391, 0.3698], ["Ti", "4j", 0.5, 0, 0.2423]], "relaxed_in": "r²SCAN", "before_relaxation": {"source": "a calculated one from the Alexandria database", "space_group": "Immm", "cell": {"a": 3.101, "b": 9.698, "c": 11.583}, "sites": [["Hf", "2a", 0, 0, 0], ["Zr", "2d", 0.5, 0, 0.5], ["Zr", "8l", 0, 0.2407, 0.3702], ["Ti", "4j", 0.5, 0, 0.2434]]}}, "notes_on_the_results": {"notes": ["No lower state came from starting with parallel or opposed spins."]}, "run_times": {"relaxation_and_ground_state": ["The learned potential PET-MAD, first guess at the structure, which DFT may not use (8 atoms): 18 s on 4 vCPUs (AMD EPYC).", "r²SCAN single point, 13 runs (8 atoms): from 11 s (48 k-points, spin-polarised) to 51 s (192 k-points, spin-polarised, light settings) on 4 vCPUs (AMD EPYC), summing to 6.0 min.", "r²SCAN single point, 3 runs (spin-polarised, light settings): from 13 s (16 atoms, 96 k-points) to 1.8 min (32 atoms, 48 k-points) on 16 vCPUs (AMD EPYC), summing to 2.3 min.", "r²SCAN relaxation (8 atoms, 216 k-points, 6 steps): 12 s on 16 vCPUs (AMD EPYC).", "r²SCAN single point with band energies (8 atoms, 324 k-points, bands at 218 k-points): 11 s on 16 vCPUs (AMD EPYC).", "r²SCAN single point with density of states (8 atoms, 144 k-points, 1,152-point k-mesh for the density of states): 10 s on 16 vCPUs (AMD EPYC).", "r²SCAN+SOC single point with density of states (8 atoms, 144 k-points, 1,152-point k-mesh for the density of states): 29 s on 16 vCPUs (AMD EPYC).", "Together these used 79 vCPU-minutes."]}}